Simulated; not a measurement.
{"formula": "La2CuPtO6", "space_group": "P2_1/c", "property": "magnetic ordering temperature, exchange couplings and magnons", "method": {"name": "r²SCAN+U (U = 3 eV on Cu) fit to collinear orders' energies, with a classical Monte Carlo", "program": "The DFT code and UppASD 6.0.2", "known_error": "Our tests had too few crystals with such spins to give its error."}, "notes": ["The couplings are from the energies of collinear orders, with the relaxed crystal held. 17 runs were made, in cells of up to 40 atoms. The k-meshes have 36 to 72 points.", "Without a U, this fit gave KCuF₃ five times its measured temperature, so with spins on Cu its temperatures may be far too high.", "The Curie–Weiss temperature is much rougher than an ordering temperature, and can have the wrong sign where couplings compete.", "A coupling's neighbours are the number of such pairs that an atom of its first site has, on average.", "With the same couplings, quantum spins S would have mean-field and Curie–Weiss temperatures (S + 1)/S times as large as these classical ones.", "With a U the couplings and magnons may still be too strong. Classical spins order too low, which can hide that in the temperature.", "The values leave out spin–orbit coupling.", "The remaining notes are on the crystal's structure and ground state.", "In our tests on ten oxides and oxychlorides of divalent Cu, the gap in r²SCAN with a U missed measured ones by 0.4 eV on average, and was from 1.0 too narrow to 0.4 too wide.", "r²SCAN+U can choose the wrong magnetic order, or give one to a crystal that really has none.", "Where Cu is beyond divalent, the gap and the moments can be false: r²SCAN with a U gave both to LaCuO₃, whose films are paramagnetic metals (Wang et al., arXiv:2504.07369, 2025)."], "values": {"curie_temperature_K": 24, "mean_field_temperature_K": 29, "curie_weiss_temperature_K": 29, "model_keeps_the_order": true, "magnon_bandwidth_meV": 24, "spin_wave_stiffness_meV_Å2": 111, "exchange_stiffness_pJ_per_m": 0.35, "mean_spins_with_what_they_induce_μB": {"Cu": 1.0}, "chief_couplings": [{"pair": "Cu–Cu", "distance_Å": 5.57, "neighbours": 4, "J_meV": 0.41}, {"pair": "Cu–Cu", "distance_Å": 5.6, "neighbours": 4, "J_meV": 0.39}, {"pair": "Cu–Cu", "distance_Å": 5.63, "neighbours": 2, "J_meV": 0.2}, {"pair": "Cu–Cu", "distance_Å": 5.86, "neighbours": 2, "J_meV": 0.07}, {"pair": "Cu–Cu", "distance_Å": 7.66, "neighbours": 2, "J_meV": 1.12}, {"pair": "Cu–Cu", "distance_Å": 8.13, "neighbours": 2, "J_meV": 0.79}]}, "structure": {"cell": {"a": 5.628, "b": 5.865, "c": 9.464, "beta": 125.98}, "sites": [["La", "4e", 0.2632, 0.0594, 0.75], ["Cu", "2a", 0, 0, 0], ["Pt", "2d", 0.5, 0, 0.5], ["O", "4e", 0.1537, 0.0268, 0.2454], ["O", "4e", 0.2522, 0.6953, 0.0452], ["O", "4e", 0.3553, 0.2113, 0.0466]], "relaxed_in": "r²SCAN+U (U = 3 eV on Cu)", "starting_structure": "a calculated one from the Alexandria database"}, "ground_state": {"method": "r²SCAN+U", "program": "dft", "energy_above_hull_meV_per_atom": 0, "magnetic_order": "ferromagnetic"}, "notes_on_the_results": {"notes": ["They are fitted to E = −Σ J e·e over pairs of unit vectors, so a positive J favours parallel spins. There are 6 couplings, out to 8.1 Å, which take in those of longer bonds. The fit has no separate term for one bond within that reach, at 8.13 Å, so its coupling is either missing or taken in by others. The fit misses the energies by 0.02 meV per spin, where those energies span 5.9 meV per spin.", "All of one atom's couplings add up to: Cu +7.57 meV.", "In the model this order is stable against every small turn, so no spiral, canting or other order lies lower.", "The magnons are from linear spin-wave theory without anisotropy. Their stiffness is the geometric mean of three principal values that run from 87 to 180 meV Å²."]}, "run_times": {"this_property": ["r²SCAN+U single point, 17 runs (spin-polarised): from 15 s (20 atoms, 72 k-points) to 46 s (40 atoms, 36 k-points) on 16 vCPUs (AMD EPYC), summing to 8.4 min.", "UppASD, classical Heisenberg Monte Carlo temperature scan with the model's ground state and spin waves (2 spins and 16 couplings per cell, supercells of some thousands of spins): 19 s on 16 vCPUs (AMD EPYC).", "Together these used 2.3 vCPU-hours."]}}